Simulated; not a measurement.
{"material": "YAu on diamond(110)", "family": "contacts to diamond", "design": {"semiconductor": "diamond", "face": "(110)", "contact": "YAu", "termination": null}, "name": "YAu on diamond(110)", "semiconductor": "diamond", "semiconductor_face": "(110)", "contact": "YAu", "contact_structure": "relaxed from COD 1510318", "contact_space_group": "Pm-3m", "spin": "none, so any magnetic order is left out", "terminating_element": null, "segregated_element": null, "method": "Periodic cells of alternating semiconductor and contact, each with two interfaces and its own orientation of the contact, which takes the strain. The learned potential PET-MAD chose each cell's endings and arrangement. Our DFT code then relaxed all but the semiconductor's middle in r²SCAN (PAW, 480 eV). A barrier joins r²SCAN's Fermi level to the bulk's HSE06 band edges through the electrostatic potential in that middle, with spin–orbit coupling in the valence edge. It and the interface energy are means of the cell's two interfaces. The interface energy is against the bulk semiconductor and the strained contact, whose strain energy is the learned potential's, at the chemical potentials given, which are in the middle of any range that is left free, and against the pure element for any added atoms. That with no reservoir has each cell at the potentials that favour it least, of those that the two crystals allow. A relaxation has settled once its forces are under 0.12 eV/Å and the next step promises under 0.03 eV, or once they are under 0.35 eV/Å and two steps have gained under 0.03 eV.", "check_against_measurements": {"summary": "This method failed its comparison with measurements on such contacts. Against published hole barriers of 38 contacts on bare or terminated diamond, it was 0.62 eV off (root mean square), and 0.31 eV too high on average. The difference between two contacts or terminations was 0.66 eV off, which ties with the 0.67 eV of predicting none. Compounds and interface energies are unchecked. That comparison came before terminated faces were made to keep their order, and a rerun of most of those cases was no better. The calculated gap is 5.30 eV, against a measured 5.47 (as quoted by Baumann and Nemanich, Journal of Applied Physics 83, 2072, 1998). So these values are this method's, and aren't known to be a real contact's.", "properties": {}}, "notes": ["every interface is clean and at 0 K; the search lets the outer 3 to 4 Å of each crystal mix, which for a reactive metal can take up most or all of the contact, as that may be only 11 Å thick", "the search is short and can miss the lowest arrangement, and the barriers have no image lowering or band bending", "the k-mesh is shifted to leave out the zone's centre, so states at a band's very edge aren't sampled; a negative barrier means that the Fermi level lies in the band, and its size is rough", "VASP supplied the band edges' small steps from the k-mesh to the true extrema, and the spin–orbit shift"], "electron_barrier_eV": 4.16, "hole_barrier_eV": 1.13, "hse06_band_gap_eV": 5.3, "interface_energy_J_per_m2": 3.78, "interface_energy_with_no_reservoir_J_per_m2": 3.99, "values_are": "means over the cells", "cells_without_a_result": 0, "barrier_standard_error_eV": 0.08, "barrier_standard_error_is": "from the 0.14 eV by which such a contact's cells usually scatter", "chemical_potentials_against_the_elements_eV": {"C": 0.0, "Y": -0.94, "Au": -0.94}, "cells": [{"contact_face": "(110)", "contact_strains_percent": [-0.7, -0.7], "area_angstrom2": 35.9, "formula": "C96Au12Y12", "electron_barrier_eV": 4.08, "hole_barrier_eV": 1.22, "interface_energy_J_per_m2": 3.83, "k_mesh": [6, 6, 1], "largest_force_eV_per_angstrom": 0.31, "relaxation_settled": true, "thickest_mixed_layer_angstrom": 0.0, "contact_atoms": 24, "contact_atoms_over_3.6_angstrom_from_the_semiconductors": 16, "structure_from_the_learned_potential": {"lattice_angstrom": [[5.035, 3.561, 0.0], [-5.035, 3.561, 0.0], [2.508, 0.584, 30.863]], "species": ["Au", "Au", "Y", "Y", "Au", "Au", "Y", "Y", "C", "C", "C", "C", "C", "C", "C", "C", "C", "C", "C", "C", "C", "C", "C", "C", "C", "C", "C", "C", "C", "C", "C", "C", "C", "C", "C", "C", "C", "C", "C", "C", "C", "C", "C", "C", "C", "C", "C", "C", "C", "C", "C", "C", "C", "C", "C", "C", "C", "C", "C", "C", "C", "C", "C", "C", "C", "C", "C", "C", "C", "C", "C", "C", "C", "C", "C", "C", "C", "C", "C", "C", "C", "C", "C", "C", "C", "C", "C", "C", "C", "C", "C", "C", "C", "C", "C", "C", "C", "C", "C", "C", "C", "C", "C", "C", "Y", "Y", "Au", "Au", "Au", "Y", "Y", "Au", "Y", "Y", "Au", "Au", "Y", "Y", "Au", "Au"], "cartesian_positions_angstrom": [[-2.522, 2.825, -11.478], [2.513, 2.8, -11.476], [-0.006, 1.068, -11.588], [0.005, 4.628, -11.591], [-0.005, 6.478, -9.242], [-0.004, 2.917, -9.242], [-2.522, 4.604, -8.767], [2.513, 4.605, -8.767], [2.516, 2.659, -6.928], [-2.519, 2.657, -6.925], [1.261, 5.388, -6.883], [1.262, 1.83, -6.887], [-1.262, 1.824, -6.89], [-1.268, 5.382, -6.887], [-0.005, 6.123, -6.85], [-0.001, 2.568, -6.849], [-0.007, 0.026, -5.695], [-0.004, 3.592, -5.696], [2.514, 3.577, -5.686], [-2.519, 3.577, -5.682], [1.257, 4.437, -5.677], [3.77, 4.44, -5.679], [-1.262, 4.439, -5.674], [-3.78, 4.437, -5.682], [2.516, 2.67, -4.414], [-1.253, 1.778, -4.412], [1.264, 5.343, -4.412], [-2.51, 2.672, -4.409], [-1.261, 5.337, -4.408], [-0.002, 6.225, -4.41], [1.259, 1.774, -4.412], [0.003, 2.67, -4.415], [-2.518, 3.561, -3.147], [1.259, 4.451, -3.147], [0.0, 0.0, -3.147], [-1.259, 4.451, -3.147], [0.0, 3.561, -3.147], [-1.259, 0.89, -3.147], [2.518, 3.561, -3.147], [1.259, 0.89, -3.147], [-1.259, 5.341, -1.888], [-2.518, 2.67, -1.888], [1.259, 1.78, -1.888], [0.0, 6.231, -1.888], [1.259, 5.341, -1.888], [0.0, 2.67, -1.888], [-1.259, 1.78, -1.888], [2.518, 2.67, -1.888], [0.0, 0.0, -0.629], [-1.259, 4.451, -0.629], [2.518, 3.561, -0.629], [1.259, 0.89, -0.629], [-2.518, 3.561, -0.629], [1.259, 4.451, -0.629], [0.0, 3.561, -0.629], [-1.259, 0.89, -0.629], [1.259, 1.78, 0.629], [0.0, 6.231, 0.629], [-1.259, 1.78, 0.629], [2.518, 2.67, 0.629], [-1.259, 5.341, 0.629], [-2.518, 2.67, 0.629], [1.259, 5.341, 0.629], [0.0, 2.67, 0.629], [2.518, 3.561, 1.888], [1.259, 0.89, 1.888], [0.0, 3.561, 1.888], [-1.259, 0.89, 1.888], [0.0, 0.0, 1.888], [-1.259, 4.451, 1.888], [-2.518, 3.561, 1.888], [1.259, 4.451, 1.888], [-1.259, 1.78, 3.147], [2.518, 2.67, 3.147], [1.259, 5.341, 3.147], [0.0, 2.67, 3.147], [1.259, 1.78, 3.147], [0.0, 6.231, 3.147], [-1.259, 5.341, 3.147], [-2.518, 2.67, 3.147], [-0.0, 0.005, 4.405], [-2.517, 3.571, 4.41], [2.509, 3.568, 4.41], [1.258, 0.894, 4.404], [3.772, 4.45, 4.408], [-1.263, 4.459, 4.396], [-0.007, 3.566, 4.411], [1.253, 4.46, 4.401], [1.255, 1.794, 5.666], [-1.266, 5.356, 5.661], [-1.27, 1.798, 5.666], [2.513, 2.651, 5.676], [1.258, 5.357, 5.664], [-2.523, 2.656, 5.674], [-0.005, 6.202, 5.69], [-0.008, 2.645, 5.696], [-0.004, 3.666, 6.854], [-0.009, 0.109, 6.846], [-1.272, 4.409, 6.876], [1.263, 4.409, 6.881], [-3.773, 4.408, 6.878], [3.761, 4.416, 6.878], [2.515, 3.568, 6.924], [-2.521, 3.567, 6.92], [2.512, 5.208, 8.765], [-2.522, 5.208, 8.763], [-0.005, 3.343, 9.25], [-0.003, 6.905, 9.249], [-2.532, 3.48, 11.467], [0.007, 5.187, 11.59], [-0.026, 1.626, 11.591], [2.504, 3.405, 11.474], [2.508, 5.206, 14.077], [-2.523, 5.205, 14.08], [-0.009, 6.979, 14.313], [-0.008, 3.407, 14.313], [-0.016, 5.189, 16.785], [-0.0, 1.628, 16.787], [2.509, 3.441, 16.552], [-2.527, 3.407, 16.555]]}, "structure_relaxed_in_r2scan": {"lattice_angstrom": [[5.035, 3.561, 0.0], [-5.035, 3.561, 0.0], [2.515, 0.658, 30.867]], "species": ["Au", "Au", "Y", "Y", "Au", "Au", "Y", "Y", "C", "C", "C", "C", "C", "C", "C", "C", "C", "C", "C", "C", "C", "C", "C", "C", "C", "C", "C", "C", "C", "C", "C", "C", "C", "C", "C", "C", "C", "C", "C", "C", "C", "C", "C", "C", "C", "C", "C", "C", "C", "C", "C", "C", "C", "C", "C", "C", "C", "C", "C", "C", "C", "C", "C", "C", "C", "C", "C", "C", "C", "C", "C", "C", "C", "C", "C", "C", "C", "C", "C", "C", "C", "C", "C", "C", "C", "C", "C", "C", "C", "C", "C", "C", "C", "C", "C", "C", "C", "C", "C", "C", "C", "C", "C", "C", "Y", "Y", "Au", "Au", "Au", "Y", "Y", "Au", "Y", "Y", "Au", "Au", "Y", "Y", "Au", "Au"], "cartesian_positions_angstrom": [[-2.519, 2.74, -11.402], [2.517, 2.736, -11.402], [-0.002, 1.022, -11.625], [-0.002, 4.583, -11.627], [-0.01, 6.448, -9.315], [-0.009, 2.888, -9.314], [-2.527, 4.461, -8.697], [2.51, 4.461, -8.697], [2.504, 2.638, -6.91], [-2.531, 2.638, -6.91], [1.246, 5.41, -6.825], [1.247, 1.849, -6.826], [-1.27, 1.854, -6.827], [-1.274, 5.414, -6.826], [-0.013, 6.149, -6.881], [-0.01, 2.59, -6.883], [-0.007, 0.023, -5.692], [-0.009, 3.582, -5.693], [2.514, 3.568, -5.668], [-2.525, 3.577, -5.672], [1.252, 4.427, -5.676], [3.772, 4.433, -5.68], [-1.263, 4.437, -5.677], [-3.787, 4.436, -5.672], [2.515, 2.663, -4.406], [-1.262, 1.78, -4.404], [1.26, 5.342, -4.403], [-2.518, 2.672, -4.41], [-1.257, 5.344, -4.4], [0.002, 6.224, -4.413], [1.251, 1.785, -4.395], [-0.008, 2.665, -4.413], [-2.518, 3.561, -3.147], [1.259, 4.451, -3.147], [0.0, 0.0, -3.147], [-1.259, 4.451, -3.147], [0.0, 3.561, -3.147], [-1.259, 0.89, -3.147], [2.518, 3.561, -3.147], [1.259, 0.89, -3.147], [-1.259, 5.341, -1.888], [-2.518, 2.67, -1.888], [1.259, 1.78, -1.888], [0.0, 6.231, -1.888], [1.259, 5.341, -1.888], [0.0, 2.67, -1.888], [-1.259, 1.78, -1.888], [2.518, 2.67, -1.888], [0.0, 0.0, -0.629], [-1.259, 4.451, -0.629], [2.518, 3.561, -0.629], [1.259, 0.89, -0.629], [-2.518, 3.561, -0.629], [1.259, 4.451, -0.629], [0.0, 3.561, -0.629], [-1.259, 0.89, -0.629], [1.259, 1.78, 0.629], [0.0, 6.231, 0.629], [-1.259, 1.78, 0.629], [2.518, 2.67, 0.629], [-1.259, 5.341, 0.629], [-2.518, 2.67, 0.629], [1.259, 5.341, 0.629], [0.0, 2.67, 0.629], [2.518, 3.561, 1.888], [1.259, 0.89, 1.888], [0.0, 3.561, 1.888], [-1.259, 0.89, 1.888], [0.0, 0.0, 1.888], [-1.259, 4.451, 1.888], [-2.518, 3.561, 1.888], [1.259, 4.451, 1.888], [-1.259, 1.78, 3.147], [2.518, 2.67, 3.147], [1.259, 5.341, 3.147], [0.0, 2.67, 3.147], [1.259, 1.78, 3.147], [0.0, 6.231, 3.147], [-1.259, 5.341, 3.147], [-2.518, 2.67, 3.147], [0.004, 0.008, 4.411], [-2.514, 3.565, 4.407], [2.521, 3.562, 4.408], [1.262, 0.889, 4.401], [3.78, 4.45, 4.406], [-1.254, 4.446, 4.392], [0.002, 3.564, 4.419], [1.26, 4.445, 4.397], [1.262, 1.796, 5.676], [-1.25, 5.351, 5.67], [-1.25, 1.802, 5.678], [2.526, 2.654, 5.67], [1.268, 5.358, 5.671], [-2.51, 2.663, 5.67], [0.006, 6.204, 5.687], [0.008, 2.648, 5.698], [0.007, 3.643, 6.884], [0.006, 0.08, 6.879], [-1.253, 4.379, 6.825], [1.265, 4.382, 6.824], [-3.771, 4.382, 6.826], [3.784, 4.383, 6.824], [2.525, 3.596, 6.908], [-2.513, 3.595, 6.911], [2.52, 5.331, 8.695], [-2.512, 5.332, 8.695], [0.005, 3.339, 9.312], [0.005, 6.902, 9.309], [-2.52, 3.492, 11.395], [-0.001, 5.204, 11.623], [-0.002, 1.644, 11.624], [2.517, 3.485, 11.394], [2.514, 5.227, 14.04], [-2.519, 5.227, 14.046], [-0.002, 6.993, 14.351], [-0.001, 3.426, 14.35], [-0.006, 5.207, 16.816], [-0.0, 1.646, 16.818], [2.513, 3.453, 16.51], [-2.522, 3.432, 16.51]]}}, {"contact_face": "(100)", "contact_strains_percent": [-0.7, -6.3], "area_angstrom2": 35.9, "formula": "C96Au9Y12", "electron_barrier_eV": 4.31, "hole_barrier_eV": 0.98, "interface_energy_J_per_m2": 3.51, "k_mesh": [6, 4, 1], "largest_force_eV_per_angstrom": 0.273, "relaxation_settled": true, "thickest_mixed_layer_angstrom": 0.0, "contact_atoms": 21, "contact_atoms_over_3.6_angstrom_from_the_semiconductors": 15, "structure_from_the_learned_potential": {"lattice_angstrom": [[-5.035, 0.0, 0.0], [-2.518, -7.121, 0.0], [-1.283, -0.59, 29.067]], "species": ["Au", "Au", "Au", "Y", "Y", "Y", "C", "C", "C", "C", "C", "C", "C", "C", "C", "C", "C", "C", "C", "C", "C", "C", "C", "C", "C", "C", "C", "C", "C", "C", "C", "C", "C", "C", "C", "C", "C", "C", "C", "C", "C", "C", "C", "C", "C", "C", "C", "C", "C", "C", "C", "C", "C", "C", "C", "C", "C", "C", "C", "C", "C", "C", "C", "C", "C", "C", "C", "C", "C", "C", "C", "C", "C", "C", "C", "C", "C", "C", "C", "C", "C", "C", "C", "C", "C", "C", "C", "C", "C", "C", "C", "C", "C", "C", "C", "C", "C", "C", "C", "C", "C", "C", "Y", "Y", "Y", "Au", "Au", "Au", "Y", "Y", "Y", "Au", "Au", "Au", "Y", "Y", "Y"], "cartesian_positions_angstrom": [[-1.264, -2.156, -10.849], [-3.789, -4.718, -10.845], [-6.3, -7.004, -10.765], [-6.308, -4.522, -8.994], [-3.788, -2.333, -8.832], [-3.79, -7.004, -8.701], [-5.028, -4.439, -6.95], [-3.785, -5.273, -6.95], [-2.54, -4.441, -6.949], [-2.533, -0.971, -6.912], [-5.038, -0.971, -6.912], [-6.299, -5.287, -6.895], [-1.266, -1.748, -6.842], [-3.786, -1.756, -6.754], [-6.299, -6.234, -5.707], [-3.786, -6.23, -5.698], [-1.26, -2.706, -5.684], [-5.037, -7.092, -5.688], [-2.529, -7.092, -5.69], [-5.032, -3.551, -5.67], [-2.524, -3.552, -5.669], [-3.777, -2.686, -5.622], [-2.515, -4.455, -4.414], [-5.041, -4.453, -4.416], [-5.036, -0.881, -4.414], [-1.262, -1.77, -4.409], [-2.521, -0.881, -4.417], [-3.779, -5.336, -4.418], [-6.294, -5.348, -4.406], [-3.777, -1.781, -4.389], [-5.036, -3.561, -3.147], [-6.294, -6.231, -3.147], [-2.518, -3.561, -3.147], [-3.777, -6.231, -3.147], [-2.518, 0.0, -3.147], [-3.777, -2.67, -3.147], [0.0, 0.0, -3.147], [-1.259, -2.67, -3.147], [-3.777, -1.78, -1.888], [-5.036, -4.451, -1.888], [-1.259, -1.78, -1.888], [-2.518, -4.451, -1.888], [-3.777, -5.341, -1.888], [-2.518, -0.89, -1.888], [-6.294, -5.341, -1.888], [-5.036, -0.89, -1.888], [-2.518, 0.0, -0.629], [-3.777, -2.67, -0.629], [0.0, 0.0, -0.629], [-1.259, -2.67, -0.629], [-2.518, -3.561, -0.629], [-3.777, -6.231, -0.629], [-5.036, -3.561, -0.629], [-6.294, -6.231, -0.629], [-3.777, -5.341, 0.629], [-2.518, -0.89, 0.629], [-6.294, -5.341, 0.629], [-5.036, -0.89, 0.629], [-1.259, -1.78, 0.629], [-2.518, -4.451, 0.629], [-3.777, -1.78, 0.629], [-5.036, -4.451, 0.629], [-2.518, -3.561, 1.888], [-3.777, -6.231, 1.888], [-5.036, -3.561, 1.888], [-6.294, -6.231, 1.888], [0.0, 0.0, 1.888], [-1.259, -2.67, 1.888], [-2.518, 0.0, 1.888], [-3.777, -2.67, 1.888], [-1.259, -1.78, 3.147], [-2.518, -4.451, 3.147], [-3.777, -1.78, 3.147], [-5.036, -4.451, 3.147], [-6.294, -5.341, 3.147], [-5.036, -0.89, 3.147], [-3.777, -5.341, 3.147], [-2.518, -0.89, 3.147], [-5.042, -7.121, 4.388], [-2.524, -7.113, 4.411], [-6.301, -6.222, 4.414], [-2.524, -3.561, 4.418], [-5.038, -3.568, 4.407], [-3.782, -6.222, 4.417], [-3.784, -2.672, 4.417], [-1.26, -2.675, 4.414], [-2.521, -0.906, 5.622], [-3.778, -1.769, 5.67], [-1.264, -1.772, 5.671], [-5.04, -0.922, 5.686], [-6.306, -5.313, 5.691], [-3.782, -5.312, 5.69], [-2.525, -4.452, 5.7], [-5.042, -4.451, 5.705], [-5.043, -7.098, 6.756], [-2.529, -7.083, 6.851], [-5.051, -3.511, 6.899], [-6.292, -6.308, 6.911], [-3.8, -6.303, 6.914], [-3.778, -2.66, 6.949], [-1.291, -2.66, 6.949], [-2.534, -3.49, 6.951], [-2.54, -5.23, 8.703], [-2.544, -0.546, 8.835], [-5.062, -2.743, 8.995], [-5.059, -5.218, 10.772], [-2.545, -2.924, 10.84], [-5.066, -0.395, 10.874], [-5.06, -2.837, 12.697], [-2.543, -0.476, 12.615], [-2.542, -5.228, 12.66], [-2.545, -2.83, 14.49], [-5.07, -0.486, 14.584], [-5.066, -5.22, 14.512], [-5.063, -2.863, 16.458], [-2.547, -0.477, 16.384], [-2.548, -5.201, 16.379]]}, "structure_relaxed_in_r2scan": {"lattice_angstrom": [[-5.035, 0.0, 0.0], [-2.518, -7.121, 0.0], [-1.272, -0.575, 29.096]], "species": ["Au", "Au", "Au", "Y", "Y", "Y", "C", "C", "C", "C", "C", "C", "C", "C", "C", "C", "C", "C", "C", "C", "C", "C", "C", "C", "C", "C", "C", "C", "C", "C", "C", "C", "C", "C", "C", "C", "C", "C", "C", "C", "C", "C", "C", "C", "C", "C", "C", "C", "C", "C", "C", "C", "C", "C", "C", "C", "C", "C", "C", "C", "C", "C", "C", "C", "C", "C", "C", "C", "C", "C", "C", "C", "C", "C", "C", "C", "C", "C", "C", "C", "C", "C", "C", "C", "C", "C", "C", "C", "C", "C", "C", "C", "C", "C", "C", "C", "C", "C", "C", "C", "C", "C", "Y", "Y", "Y", "Au", "Au", "Au", "Y", "Y", "Y", "Au", "Au", "Au", "Y", "Y", "Y"], "cartesian_positions_angstrom": [[-1.282, -2.166, -10.856], [-3.766, -4.736, -10.895], [-6.28, -6.992, -10.853], [-6.294, -4.557, -9.022], [-3.786, -2.304, -8.88], [-3.78, -6.993, -8.683], [-5.035, -4.445, -6.893], [-3.786, -5.24, -6.952], [-2.536, -4.448, -6.89], [-2.528, -1.002, -6.904], [-5.042, -1.005, -6.903], [-6.304, -5.284, -6.896], [-1.268, -1.752, -6.8], [-3.784, -1.784, -6.76], [-6.3, -6.235, -5.713], [-3.781, -6.239, -5.711], [-1.268, -2.718, -5.666], [-5.038, -7.101, -5.703], [-2.524, -7.103, -5.704], [-5.045, -3.563, -5.65], [-2.525, -3.562, -5.649], [-3.785, -2.704, -5.616], [-2.518, -4.468, -4.4], [-5.041, -4.467, -4.4], [-5.045, -0.89, -4.412], [-1.266, -1.776, -4.409], [-2.525, -0.892, -4.411], [-3.78, -5.346, -4.421], [-6.296, -5.356, -4.412], [-3.786, -1.782, -4.39], [-5.036, -3.561, -3.147], [-6.294, -6.231, -3.147], [-2.518, -3.561, -3.147], [-3.777, -6.231, -3.147], [-2.518, 0.0, -3.147], [-3.777, -2.67, -3.147], [0.0, 0.0, -3.147], [-1.259, -2.67, -3.147], [-3.777, -1.78, -1.888], [-5.036, -4.451, -1.888], [-1.259, -1.78, -1.888], [-2.518, -4.451, -1.888], [-3.777, -5.341, -1.888], [-2.518, -0.89, -1.888], [-6.294, -5.341, -1.888], [-5.036, -0.89, -1.888], [-2.518, 0.0, -0.629], [-3.777, -2.67, -0.629], [0.0, 0.0, -0.629], [-1.259, -2.67, -0.629], [-2.518, -3.561, -0.629], [-3.777, -6.231, -0.629], [-5.036, -3.561, -0.629], [-6.294, -6.231, -0.629], [-3.777, -5.341, 0.629], [-2.518, -0.89, 0.629], [-6.294, -5.341, 0.629], [-5.036, -0.89, 0.629], [-1.259, -1.78, 0.629], [-2.518, -4.451, 0.629], [-3.777, -1.78, 0.629], [-5.036, -4.451, 0.629], [-2.518, -3.561, 1.888], [-3.777, -6.231, 1.888], [-5.036, -3.561, 1.888], [-6.294, -6.231, 1.888], [0.0, 0.0, 1.888], [-1.259, -2.67, 1.888], [-2.518, 0.0, 1.888], [-3.777, -2.67, 1.888], [-1.259, -1.78, 3.147], [-2.518, -4.451, 3.147], [-3.777, -1.78, 3.147], [-5.036, -4.451, 3.147], [-6.294, -5.341, 3.147], [-5.036, -0.89, 3.147], [-3.777, -5.341, 3.147], [-2.518, -0.89, 3.147], [-5.038, -7.119, 4.385], [-2.522, -7.116, 4.407], [-6.301, -6.232, 4.411], [-2.517, -3.563, 4.42], [-5.034, -3.574, 4.411], [-3.778, -6.229, 4.414], [-3.779, -2.686, 4.4], [-1.254, -2.684, 4.403], [-2.52, -0.916, 5.615], [-3.775, -1.783, 5.65], [-1.261, -1.776, 5.651], [-5.033, -0.938, 5.663], [-6.295, -5.32, 5.701], [-3.773, -5.316, 5.704], [-2.514, -4.454, 5.71], [-5.036, -4.452, 5.713], [-5.034, -7.118, 6.758], [-2.515, -7.096, 6.8], [-5.036, -3.498, 6.896], [-6.293, -6.341, 6.903], [-3.774, -6.344, 6.901], [-3.766, -2.663, 6.896], [-1.27, -2.665, 6.889], [-2.516, -3.459, 6.948], [-2.522, -5.2, 8.677], [-2.528, -0.517, 8.877], [-5.037, -2.774, 9.029], [-5.024, -5.204, 10.838], [-2.52, -2.921, 10.897], [-5.057, -0.388, 10.866], [-5.049, -2.823, 12.711], [-2.529, -0.467, 12.608], [-2.519, -5.228, 12.697], [-2.542, -2.826, 14.505], [-5.061, -0.468, 14.595], [-5.021, -5.22, 14.535], [-5.054, -2.856, 16.502], [-2.532, -0.476, 16.37], [-2.531, -5.177, 16.404]]}}, {"contact_face": "(110)", "contact_strains_percent": [-0.7, -0.7], "area_angstrom2": 53.8, "formula": "C144Au18Y18", "electron_barrier_eV": 4.1, "hole_barrier_eV": 1.2, "interface_energy_J_per_m2": 3.99, "k_mesh": [4, 4, 1], "largest_force_eV_per_angstrom": 0.191, "relaxation_settled": true, "thickest_mixed_layer_angstrom": 0.0, "contact_atoms": 36, "contact_atoms_over_3.6_angstrom_from_the_semiconductors": 24, "structure_from_the_learned_potential": {"lattice_angstrom": [[5.035, 3.561, 0.0], [-5.035, 7.121, 0.0], [-0.448, -2.981, 30.833]], "species": ["Au", "Au", "Y", "Y", "Y", "Au", "Au", "Au", "Y", "Au", "Y", "Y", "C", "C", "C", "C", "C", "C", "C", "C", "C", "C", "C", "C", "C", "C", "C", "C", "C", "C", "C", "C", "C", "C", "C", "C", "C", "C", "C", "C", "C", "C", "C", "C", "C", "C", "C", "C", "C", "C", "C", "C", "C", "C", "C", "C", "C", "C", "C", "C", "C", "C", "C", "C", "C", "C", "C", "C", "C", "C", "C", "C", "C", "C", "C", "C", "C", "C", "C", "C", "C", "C", "C", "C", "C", "C", "C", "C", "C", "C", "C", "C", "C", "C", "C", "C", "C", "C", "C", "C", "C", "C", "C", "C", "C", "C", "C", "C", "C", "C", "C", "C", "C", "C", "C", "C", "C", "C", "C", "C", "C", "C", "C", "C", "C", "C", "C", "C", "C", "C", "C", "C", "C", "C", "C", "C", "C", "C", "C", "C", "C", "C", "C", "C", "C", "C", "C", "C", "C", "C", "C", "C", "C", "C", "C", "C", "Y", "Y", "Au", "Y", "Au", "Au", "Au", "Y", "Y", "Y", "Au", "Au", "Y", "Y", "Y", "Au", "Au", "Au", "Y", "Y", "Y", "Au", "Au", "Au"], "cartesian_positions_angstrom": [[1.038, 5.151, -11.63], [-2.288, 6.436, -11.636], [1.876, 2.226, -11.608], [0.308, 8.188, -11.527], [-1.558, 3.394, -11.523], [4.398, 4.004, -11.345], [0.084, 2.843, -9.255], [-1.355, 8.733, -9.274], [-0.621, 5.792, -8.952], [1.899, 7.559, -8.873], [-3.887, 7.113, -8.763], [2.62, 4.448, -8.762], [1.228, 5.382, -6.935], [1.252, 1.806, -6.93], [-2.501, 6.184, -6.929], [2.509, 2.639, -6.929], [-0.007, 9.748, -6.903], [-1.272, 1.821, -6.9], [2.494, 6.183, -6.88], [-3.769, 5.391, -6.879], [-0.001, 2.565, -6.856], [-1.272, 9.002, -6.849], [-1.257, 5.385, -6.814], [-0.01, 6.188, -6.808], [-1.258, 7.996, -5.696], [0.0, 3.572, -5.7], [-2.528, 3.573, -5.684], [1.253, 4.431, -5.682], [1.259, 8.004, -5.685], [-2.514, 7.141, -5.678], [-3.777, 7.994, -5.679], [2.512, 3.576, -5.676], [0.002, 7.147, -5.663], [-1.262, 4.424, -5.673], [3.769, 4.438, -5.666], [-0.002, 0.019, -5.674], [2.511, 2.674, -4.412], [-2.514, 6.23, -4.411], [2.51, 6.227, -4.41], [-0.006, 9.8, -4.418], [1.252, 5.333, -4.414], [1.258, 1.776, -4.414], [0.001, 6.237, -4.399], [-1.263, 8.908, -4.412], [0.002, 2.672, -4.406], [-1.26, 1.779, -4.405], [-3.781, 5.348, -4.415], [-1.258, 5.332, -4.404], [-2.518, 7.121, -3.147], [1.259, 8.011, -3.147], [2.518, 3.561, -3.147], [-3.777, 8.011, -3.147], [0.0, 3.561, -3.147], [3.777, 4.451, -3.147], [0.0, 7.121, -3.147], [-1.259, 4.451, -3.147], [0.0, 0.0, -3.147], [-1.259, 8.011, -3.147], [-2.518, 3.561, -3.147], [1.259, 4.451, -3.147], [-1.259, 8.902, -1.888], [-2.518, 6.231, -1.888], [3.777, 5.341, -1.888], [2.518, 2.67, -1.888], [1.259, 5.341, -1.888], [0.0, 2.67, -1.888], [-3.777, 5.341, -1.888], [0.0, 6.231, -1.888], [1.259, 1.78, -1.888], [0.0, 9.792, -1.888], [-1.259, 5.341, -1.888], [2.518, 6.231, -1.888], [0.0, 0.0, -0.629], [-1.259, 8.011, -0.629], [0.0, 3.561, -0.629], [3.777, 4.451, -0.629], [-2.518, 3.561, -0.629], [1.259, 4.451, -0.629], [-2.518, 7.121, -0.629], [1.259, 8.011, -0.629], [2.518, 3.561, -0.629], [1.259, 0.89, -0.629], [0.0, 7.121, -0.629], [-1.259, 4.451, -0.629], [1.259, 1.78, 0.629], [0.0, 9.792, 0.629], [1.259, 5.341, 0.629], [0.0, 2.67, 0.629], [-1.259, 5.341, 0.629], [2.518, 6.231, 0.629], [-1.259, 8.902, 0.629], [-2.518, 6.231, 0.629], [-1.259, 1.78, 0.629], [2.518, 2.67, 0.629], [-3.777, 5.341, 0.629], [0.0, 6.231, 0.629], [2.518, 3.561, 1.888], [1.259, 0.89, 1.888], [-2.518, 3.561, 1.888], [1.259, 4.451, 1.888], [0.0, 7.121, 1.888], [-1.259, 4.451, 1.888], [0.0, 0.0, 1.888], [-1.259, 8.011, 1.888], [0.0, 3.561, 1.888], [3.777, 4.451, 1.888], [-2.518, 7.121, 1.888], [1.259, 8.011, 1.888], [-1.259, 1.78, 3.147], [2.518, 2.67, 3.147], [-1.259, 5.341, 3.147], [2.518, 6.231, 3.147], [-3.777, 5.341, 3.147], [0.0, 6.231, 3.147], [1.259, 1.78, 3.147], [0.0, 9.792, 3.147], [1.259, 5.341, 3.147], [0.0, 2.67, 3.147], [-1.259, 8.902, 3.147], [-2.518, 6.231, 3.147], [3.77, 4.457, 4.403], [2.51, 3.559, 4.404], [2.508, 7.122, 4.407], [-2.517, 7.113, 4.411], [1.252, 8.017, 4.409], [-1.256, 8.008, 4.412], [0.004, 3.57, 4.407], [-1.267, 4.448, 4.412], [1.26, 4.458, 4.408], [-0.0, 7.121, 4.404], [-3.777, 8.005, 4.409], [-0.007, 0.001, 4.41], [-1.253, 5.36, 5.665], [-2.526, 6.206, 5.662], [-1.261, 1.813, 5.66], [2.511, 2.653, 5.667], [-3.788, 5.352, 5.678], [1.26, 5.356, 5.677], [0.005, 6.222, 5.673], [-0.008, 9.776, 5.677], [0.004, 2.662, 5.676], [1.25, 1.793, 5.679], [2.511, 6.216, 5.691], [-1.266, 8.923, 5.694], [3.76, 4.417, 6.805], [2.511, 3.612, 6.81], [-1.264, 7.918, 6.852], [-2.53, 3.663, 6.848], [0.003, 3.605, 6.878], [-3.797, 7.953, 6.87], [-2.523, 7.153, 6.892], [-1.263, 4.415, 6.897], [1.249, 7.984, 6.932], [-0.008, 7.157, 6.927], [1.266, 4.409, 6.927], [-0.039, 0.044, 6.933], [-3.674, 6.222, 8.757], [-0.109, 5.328, 8.763], [0.635, 2.216, 8.866], [3.158, 3.992, 8.948], [2.422, 6.93, 9.248], [-1.17, 8.168, 9.256], [-1.885, 5.777, 11.348], [-2.827, 8.714, 11.514], [-0.96, 2.829, 11.516], [0.638, 7.557, 11.601], [1.48, 4.635, 11.608], [-0.235, 10.467, 11.636], [-0.264, 5.17, 14.084], [3.135, 4.007, 14.079], [-3.54, 6.379, 14.113], [2.264, 6.946, 14.239], [0.628, 2.207, 14.283], [-1.055, 8.196, 14.143], [-1.07, 2.79, 16.745], [-2.698, 8.75, 16.742], [0.575, 7.544, 16.716], [1.433, 4.592, 16.548], [-0.2, 10.54, 16.592], [-1.914, 5.724, 16.679]]}, "structure_relaxed_in_r2scan": {"lattice_angstrom": [[5.035, 3.561, 0.0], [-5.035, 7.121, 0.0], [-0.415, -3.019, 30.749]], "species": ["Au", "Au", "Y", "Y", "Y", "Au", "Au", "Au", "Y", "Au", "Y", "Y", "C", "C", "C", "C", "C", "C", "C", "C", "C", "C", "C", "C", "C", "C", "C", "C", "C", "C", "C", "C", "C", "C", "C", "C", "C", "C", "C", "C", "C", "C", "C", "C", "C", "C", "C", "C", "C", "C", "C", "C", "C", "C", "C", "C", "C", "C", "C", "C", "C", "C", "C", "C", "C", "C", "C", "C", "C", "C", "C", "C", "C", "C", "C", "C", "C", "C", "C", "C", "C", "C", "C", "C", "C", "C", "C", "C", "C", "C", "C", "C", "C", "C", "C", "C", "C", "C", "C", "C", "C", "C", "C", "C", "C", "C", "C", "C", "C", "C", "C", "C", "C", "C", "C", "C", "C", "C", "C", "C", "C", "C", "C", "C", "C", "C", "C", "C", "C", "C", "C", "C", "C", "C", "C", "C", "C", "C", "C", "C", "C", "C", "C", "C", "C", "C", "C", "C", "C", "C", "C", "C", "C", "C", "C", "C", "Y", "Y", "Au", "Y", "Au", "Au", "Au", "Y", "Y", "Y", "Au", "Au", "Y", "Y", "Y", "Au", "Au", "Au", "Y", "Y", "Y", "Au", "Au", "Au"], "cartesian_positions_angstrom": [[1.05, 5.187, -11.728], [-2.292, 6.417, -11.772], [1.869, 2.238, -11.537], [0.314, 8.24, -11.455], [-1.56, 3.389, -11.484], [4.386, 4.017, -11.477], [0.06, 2.974, -9.158], [-1.345, 8.793, -9.21], [-0.676, 5.845, -9.027], [1.866, 7.586, -8.756], [-3.916, 7.224, -8.705], [2.636, 4.462, -8.745], [1.242, 5.394, -6.884], [1.263, 1.825, -6.875], [-2.502, 6.182, -6.896], [2.519, 2.615, -6.884], [-0.004, 9.739, -6.882], [-1.253, 1.828, -6.885], [2.503, 6.19, -6.871], [-3.761, 5.379, -6.874], [0.011, 2.586, -6.834], [-1.267, 8.986, -6.822], [-1.258, 5.39, -6.824], [0.0, 6.181, -6.824], [-1.255, 7.982, -5.691], [-0.002, 3.582, -5.688], [-2.518, 3.57, -5.668], [1.251, 4.435, -5.683], [1.265, 7.998, -5.67], [-2.514, 7.134, -5.683], [-3.775, 7.99, -5.665], [2.514, 3.583, -5.673], [0.007, 7.138, -5.67], [-1.262, 4.432, -5.672], [3.772, 4.438, -5.67], [0.002, 0.012, -5.67], [2.521, 2.668, -4.41], [-2.517, 6.231, -4.41], [2.514, 6.222, -4.403], [0.0, 9.792, -4.406], [1.253, 5.341, -4.408], [1.264, 1.782, -4.407], [-0.004, 6.23, -4.401], [-1.257, 8.908, -4.408], [0.003, 2.661, -4.405], [-1.258, 1.781, -4.407], [-3.774, 5.345, -4.406], [-1.261, 5.34, -4.401], [-2.518, 7.121, -3.147], [1.259, 8.011, -3.147], [2.518, 3.561, -3.147], [-3.777, 8.011, -3.147], [0.0, 3.561, -3.147], [3.777, 4.451, -3.147], [0.0, 7.121, -3.147], [-1.259, 4.451, -3.147], [0.0, 0.0, -3.147], [-1.259, 8.011, -3.147], [-2.518, 3.561, -3.147], [1.259, 4.451, -3.147], [-1.259, 8.902, -1.888], [-2.518, 6.231, -1.888], [3.777, 5.341, -1.888], [2.518, 2.67, -1.888], [1.259, 5.341, -1.888], [0.0, 2.67, -1.888], [-3.777, 5.341, -1.888], [0.0, 6.231, -1.888], [1.259, 1.78, -1.888], [0.0, 9.792, -1.888], [-1.259, 5.341, -1.888], [2.518, 6.231, -1.888], [0.0, 0.0, -0.629], [-1.259, 8.011, -0.629], [0.0, 3.561, -0.629], [3.777, 4.451, -0.629], [-2.518, 3.561, -0.629], [1.259, 4.451, -0.629], [-2.518, 7.121, -0.629], [1.259, 8.011, -0.629], [2.518, 3.561, -0.629], [1.259, 0.89, -0.629], [0.0, 7.121, -0.629], [-1.259, 4.451, -0.629], [1.259, 1.78, 0.629], [0.0, 9.792, 0.629], [1.259, 5.341, 0.629], [0.0, 2.67, 0.629], [-1.259, 5.341, 0.629], [2.518, 6.231, 0.629], [-1.259, 8.902, 0.629], [-2.518, 6.231, 0.629], [-1.259, 1.78, 0.629], [2.518, 2.67, 0.629], [-3.777, 5.341, 0.629], [0.0, 6.231, 0.629], [2.518, 3.561, 1.888], [1.259, 0.89, 1.888], [-2.518, 3.561, 1.888], [1.259, 4.451, 1.888], [0.0, 7.121, 1.888], [-1.259, 4.451, 1.888], [0.0, 0.0, 1.888], [-1.259, 8.011, 1.888], [0.0, 3.561, 1.888], [3.777, 4.451, 1.888], [-2.518, 7.121, 1.888], [1.259, 8.011, 1.888], [-1.259, 1.78, 3.147], [2.518, 2.67, 3.147], [-1.259, 5.341, 3.147], [2.518, 6.231, 3.147], [-3.777, 5.341, 3.147], [0.0, 6.231, 3.147], [1.259, 1.78, 3.147], [0.0, 9.792, 3.147], [1.259, 5.341, 3.147], [0.0, 2.67, 3.147], [-1.259, 8.902, 3.147], [-2.518, 6.231, 3.147], [3.779, 4.453, 4.402], [2.522, 3.563, 4.4], [2.517, 7.13, 4.406], [-2.52, 7.121, 4.406], [1.255, 8.007, 4.404], [-1.263, 8.005, 4.408], [0.004, 3.566, 4.405], [-1.258, 4.448, 4.406], [1.262, 4.449, 4.407], [-0.005, 7.124, 4.41], [-3.78, 8.009, 4.407], [-0.001, 0.001, 4.409], [-1.26, 5.35, 5.67], [-2.523, 6.219, 5.67], [-1.258, 1.8, 5.673], [2.515, 2.654, 5.668], [-3.778, 5.358, 5.663], [1.261, 5.356, 5.683], [-0.003, 6.206, 5.673], [-0.002, 9.778, 5.681], [0.001, 2.658, 5.67], [1.257, 1.795, 5.672], [2.516, 6.208, 5.688], [-1.26, 8.93, 5.692], [3.776, 4.401, 6.824], [2.518, 3.61, 6.825], [-1.249, 7.925, 6.822], [-2.528, 3.642, 6.836], [0.016, 3.601, 6.871], [-3.793, 7.972, 6.874], [-2.514, 7.175, 6.881], [-1.265, 4.402, 6.887], [1.256, 7.966, 6.873], [0.0, 7.176, 6.884], [1.276, 4.396, 6.88], [-0.016, 0.047, 6.898], [-3.621, 6.108, 8.697], [-0.109, 5.304, 8.754], [0.669, 2.2, 8.755], [3.221, 3.919, 9.028], [2.468, 6.772, 9.142], [-1.155, 8.089, 9.214], [-1.845, 5.762, 11.477], [-2.82, 8.656, 11.449], [-0.945, 2.827, 11.482], [0.669, 7.545, 11.534], [1.481, 4.593, 11.719], [-0.217, 10.482, 11.776], [-0.234, 5.177, 14.102], [3.138, 3.972, 14.112], [-3.536, 6.332, 14.145], [2.351, 6.92, 14.048], [0.649, 2.158, 14.079], [-1.096, 8.163, 13.939], [-1.026, 2.788, 16.634], [-2.688, 8.704, 16.638], [0.613, 7.549, 16.605], [1.464, 4.601, 16.663], [-0.239, 10.522, 16.708], [-1.824, 5.718, 16.796]]}}], "notes_on_the_results": {"notes": ["the search could add or remove atoms at the chemical potentials given, as if from a reservoir, and the interface energy includes what that gained; had the two crystals been their only source, with pure elements left over, the same cells would give 3.99 J/m², or less if those elements reacted in turn"]}, "run_times": ["structure search with the learned potential PET-MAD, 3 runs (117 to 180 atoms): 598 to 1,369 s each on 16 vCPUs (AMD EPYC, Intel Xeon).", "r²SCAN relaxation in our DFT code, 3 runs (117 to 180 atoms): 213 to 482 s each on 16 vCPUs (Intel Xeon).", "r²SCAN single point in our DFT code (120 atoms): 396 s on 16 vCPUs (Intel Xeon).", "r²SCAN single point in our DFT code, 2 runs (117 to 180 atoms): 68 to 87 s each on 16 vCPUs (AMD EPYC, Intel Xeon)."]}